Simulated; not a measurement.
{"fragment": "RhCl2", "formula": "RhCl2", "covered_by": "Si*, 16 in the cell, or 15.9 a nm²", "face": "Rh(111)", "about": "Part of a network of reactions for the thermal atomic layer deposition of Rh on itself. The slab was cut from the crystal at rev-vdW-DF2's lattice (a = 3.811 Å), and is 6.6 Å thick, with its lowest 50% of atoms held. In rev-vdW-DF2's tests of this slab with Cl, CO and an adatom, a finer k-mesh than the energies' moved an energy of adsorption by up to 0.01 eV (0.6%), a wider cell (where the site was the same) by 0.04 eV (2.1%), and more held layers by 0.06 eV (3.0%), where the percentages are of those energies' mean size. The clean slab has no moment in rev-vdW-DF2, but r²SCAN+rVV10 has a magnetic state that is 3 meV an atom lower, which isn't used.", "method": "Plane-wave PAW DFT in our DFT code. rev-vdW-DF2 made the structures and vibrations, from starts that learned potentials proposed, and r²SCAN+rVV10, optB88-vdW and RPBE are single points on those structures. optB88-vdW is close kin to rev-vdW-DF2, so their agreement shows little. RPBE has no dispersion, so it binds large fragments too weakly, to the slab and to each other. A star marks what is adsorbed. Energies are electronic, with no zero-point energy unless they say so. PET-MAD ran with D3 dispersion. The slab is Rh64, with its lowest 32 atoms held, in a cell of 1.01 nm² by 25 Å, with a dipole correction. Its k-mesh is 2×2 shifted for structures and 3×3 shifted for energies, which are extrapolated from a Gaussian smearing of 0.2 eV. Each energy had a search for lower electronic states. rev-vdW-DF2's also tested for a magnet, and the other methods have spin only where it found one. In a bond or a structure the slab's atoms are marked (s) and the layer's (l), and z is from the slab's highest atom under the layer alone. Atoms count as bonded within 1.22 times the sum of their covalent radii plus 0.1 Å, and hollows of different stacking aren't told apart. Wavenumbers are with the slab held still, so by the reduced mass the stretch of a bond to one of its atoms is too low, by up to about half where that atom is much the lighter. The layer is held still too, so the stretch of a heavy atom's bond to one of its light atoms can be several times too low. The layer serves as the surface. Its atoms stay near their places in the lowest arrangement found in which all touch the slab, and none of the slab's moves by over about 1.8 Å. Each energy is taken against that layer alone. Whatever the equation names is added to the whole layer. Whether such a layer would form, or last at a process's temperature, isn't tested here.", "the_layer_alone_in_rev-vdW-DF2": {"copies_by_their_bonds": {"Si to 3 Rh": 16}, "contacts_of_bonding_length_between_copies": {"Si–Si": 48}}, "known_errors": ["Against 9 binding energies of H, O and small molecules on Ru, Rh and Ir, derived from measurements, the mean absolute error was 0.33 eV (29% of the mean size) in rev-vdW-DF2, 0.49 (43%) in r²SCAN+rVV10, 0.33 (29%) in optB88-vdW and 0.29 (25%) in RPBE. In rev-vdW-DF2, all of them were too strong. RPBE's error is mostly that of NH₃ and two alkanes, which it binds too weakly or not at all. In rev-vdW-DF2, 7 differences between them of over 0.2 eV (0.61 on average) were 25% off, and 100% had the right sign. So rev-vdW-DF2 missed our pass mark (0.2 eV and 25%, with differences under 50% off and 85% right in sign). Trends between faces are barely tested. No measured case had a halogen, a precursor or a large ligand, or was on Mo or a compound.", "In all 26 whole reactions that were checked against tabulated enthalpies (of metal halides, carbonyls and RuO₄), all four methods put the way from the gaseous precursor to the film too far uphill, by a mean 1.6 to 1.9 eV a molecule (47% to 57% of the mean size). Their spread doesn't show this error, and how it's shared among the steps is unknown.", "That check is of clean faces. Among spectators only two values were checked, water's binding among O on Ru and CO's barrier to burning among O on Rh (with 0.44 of a layer, against the measured 0.5), and the mean absolute error was 0.18 eV (20% of the mean size) in rev-vdW-DF2, 0.33 (37%) in r²SCAN+rVV10, 0.18 (21%) in optB88-vdW and 0.27 (30%) in RPBE. These are too few for a pass.", "A lower arrangement may exist. A fragment that is no step's reactant has seldom had such a start.", "Of 161 random states and tops on covered faces, a search twice as long from another seed found one lower by over 0.1 eV for 29 (18%), by 1.12 eV at most, and only a higher one for 25. It found one for 1 of the 2 that had none.", "In 14 random cases with no spin in the narrower cells, VASP's r²SCAN+rVV10 gave the saddles' heights over their two ends within 0.008 eV of this program's on average (1.0% of their mean size), and 0.04 eV at worst."], "search": "The learned potential PET-MAD relaxed 112 starts, and then 64 changes to the lowest. Another learned potential relaxed the lowest again, with more starts. DFT relaxed 3 of the proposed structures.", "reaction": "Rh(solid) + 2 HCl(g) → RhCl2* + H2(g)", "its_energy_eV": {"covered": {"rev-vdW-DF2": -1.91, "r²SCAN+rVV10": -2.4, "optB88-vdW": -2.02, "RPBE": -1.41, "range": "0.99 eV, 51% of their mean size (0.49 eV without RPBE)", "signs": "agree"}, "clean": {"rev-vdW-DF2": -1.26, "r²SCAN+rVV10": -1.59, "optB88-vdW": -1.37, "RPBE": -0.38}}, "rise_from_the_clean_face_eV": {"rev-vdW-DF2": -0.64, "r²SCAN+rVV10": -0.81, "optB88-vdW": -0.65, "RPBE": -1.03, "range": "0.39 eV, 50% of their mean size (0.17 eV without RPBE)", "signs": "agree"}, "in_rev-vdW-DF2": {"bonded": "Rh to 1 Rh and 3 Si; Cl to 1 Si", "bonded_on_the_clean_face": "Rh to 3 Rh; Cl to 2 Rh; Cl to 1 Rh", "bonds_to_the_slab_Å": {"Rh1–Si(l)": [2.23, 2.28, 2.28], "Rh1–Rh(s)": [3.07], "Cl2–Si(l)": [2.17]}, "own_bonds_Å": {"Rh1–Cl3": 2.27}, "bader_charge_e": -1.84, "bader_charges_e": {"Rh1": -0.72, "Cl2": -0.66, "Cl3": -0.46}, "work_function_eV": {"the_layer_alone": 5.14, "with_it": 5.81}, "structure_Å": "Rh1 0.00 0.00 3.22; Cl2 2.45 -1.42 3.99; Cl3 -0.61 0.36 5.38; Rh(s) 0.07 -0.04 0.15; Si(l) -1.55 0.89 1.88; Si(l) 1.58 0.95 1.88; Si(l) -0.03 -1.85 1.88; Si(l) 2.98 -1.72 1.91"}, "run_times": ["a search for a fragment's layers with the learned potential PET-MAD (84 atoms): 1,274 s on 16 vCPUs (AMD EPYC).", "anneals by molecular dynamics, and relaxations with a learned potential, and not DFT (80 atoms): 94 s on one shared H100.", "relaxations with a learned potential, and not DFT, 2 runs (80 to 83 atoms): 3 to 9 s each on one shared H100.", "rev-vdW-DF2 relaxation of a slab in our DFT code, 8 runs (80 to 83 atoms): 31 to 269 s each on 16 vCPUs (AMD EPYC, Intel Xeon).", "rev-vdW-DF2 single point on a slab in our DFT code, with a search for lower electronic states, 5 runs (80 to 83 atoms): 25 to 755 s each on 16 vCPUs (AMD EPYC, Intel Xeon).", "a search for a fragment's poses with the learned potential PET-MAD (83 atoms): 643 s on 16 vCPUs (Intel Xeon).", "r²SCAN+rVV10 single point on a slab in our DFT code, with a search for lower electronic states, 2 runs (80 to 83 atoms): 132 to 162 s each on 16 vCPUs (AMD EPYC).", "optB88-vdW single point on a slab in our DFT code, with a search for lower electronic states, 2 runs (80 to 83 atoms): 42 to 74 s each on 16 vCPUs (AMD EPYC, Intel Xeon).", "RPBE single point on a slab in our DFT code, with a search for lower electronic states, 2 runs (80 to 83 atoms): 55 to 56 s each on 16 vCPUs (AMD EPYC, Intel Xeon).", "rev-vdW-DF2 force constants of an adsorbate by finite differences in our DFT code (83 atoms): 387 s on 16 vCPUs (Intel Xeon)."]}